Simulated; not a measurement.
{"conductor": "Ru (hcp)", "fault": "I2 stacking fault on (0 0 0 1), with the vector 1/3[1 0 -1 0]", "series": ["Planar faults in Ru (hcp)", "The I2 stacking fault on (0 0 0 1), with the vector 1/3[1 0 -1 0], in hcp conductors"], "method_of_the_energies": "Plane-wave PAW DFT in our DFT code, at 0 K, without vibrations or spin–orbit coupling. The periodic cell has 20 atoms, and two faults about 21 Å apart, which an inversion makes alike. r²SCAN relaxed its atoms (to 0.015 eV/Å, on a coarser mesh, and without the program's test for saddles) and its third vector. The energies are single points on a mesh of 1,852 k-points in the whole zone, in 2 layers along the normal, with a Gaussian smearing of 0.15 eV extrapolated to none, and with the search for lower electronic states on. Those in PBEsol and RPBE are on r²SCAN's structures, scaled evenly to each method's own bulk volume. The plane waves fade out smoothly around 450 eV in r²SCAN, 450 eV in PBEsol and 450 eV in RPBE. The fault's energy is the excess over the perfect crystal, on the same k-points in the plane, so that much of their error cancels.", "method_of_the_resistance": "Landauer transmission at zero bias between two semi-infinite perfect crystals, from plane-wave PAW DFT in our DFT code, in r²SCAN, PBEsol and LAK (the meta-GGA of Lebeda, Aschebrock and Kümmel), all on one structure. The junction's potential comes from a slab of 25 atoms, with about 15 Å or more of each crystal, k-points that span 38 Å or more, a Gaussian smearing of 0.1 eV and no search for lower electronic states. The program then solved that slab again with Fermi–Dirac occupations at 300 K, on k-points that it chose for an error of 2% in the resistance (900 inequivalent ones in r²SCAN, where the table of runs counts the first run's). Each crystal's potential comes from a bulk run of its own. The plane waves fade out smoothly around 450 eV in r²SCAN, 360 eV in PBEsol and 570 eV in LAK. The conductance per area, G, is averaged over the electrons' energies at 300 K, with the atoms at rest, and is summed over 2,925 inequivalent k-points in r²SCAN, which the program refined. With G₁ and G₂ the perfect crystals' ballistic conductances, the specific resistance is 1/G − (1/G₁ + 1/G₂)/2, a formula that takes the arriving electrons' directions to be randomised. 1 fΩ m² is 10⁻¹⁵ Ω m². The junction is one fault of the periodic cell, cut midway to the next on each side, and not relaxed again.", "structure_found_by": "The crystal above a plane was moved by the vector. r²SCAN relaxed that from a shaken start, in its smallest repeat. So it's the sharp fault, with no search for a wider or rebuilt one.", "tests": "For four faults in Cu, Ru and NiAl, a cell about 1.5 times as long, on finer meshes, changed the energy by under 1% and the resistance by under 3%. On 15 ordered grain boundaries in 11 conductors, 25 Å of each crystal in the slab changed the resistance by at most 0.5%. As a second code, SIESTA with TBtrans repeated 21 of our smaller general boundaries and faults in PBEsol, on the same structures and by the same formula. Of those, 9 had guests, and all were drawn at random. Our DFT code's whole resistance differed from SIESTA's by a median 0.9%, and by at most 19%.", "lab_check": "This method missed its lab check. Aluminium's coherent twin resisted 9 times as much as in its one measurement, in each of two programs. Stacking faults in Al and Au differed from uncertain measurements by a factor of 1.5 on average. These energies haven't been compared with measurements.", "geometry": {"r²SCAN_lattice_constants_A": [2.704, 2.704, 4.262], "further_slide_as_it_relaxed_A": 0.0}, "energy_J_m2": {"r²SCAN": 0.675, "PBEsol": 0.664, "RPBE": 0.593}, "resistance": {"r²SCAN": {"specific_resistance_fOhm_m2": 0.233, "conductance_per_fOhm_m2": 1.205, "perfect_crystal's_ballistic_conductance_per_fOhm_m2": 1.67, "percent_of_channels_reflected": 28.1, "program's_estimate_of_the_k_sum's_error_in_the_conductance_percent": 0.9}, "PBEsol": {"specific_resistance_fOhm_m2": 0.234, "conductance_per_fOhm_m2": 1.2, "perfect_crystal's_ballistic_conductance_per_fOhm_m2": 1.67, "percent_of_channels_reflected": 28.0, "program's_estimate_of_the_k_sum's_error_in_the_conductance_percent": 1.2}, "LAK": {"specific_resistance_fOhm_m2": 0.235, "conductance_per_fOhm_m2": 1.206, "perfect_crystal's_ballistic_conductance_per_fOhm_m2": 1.68, "percent_of_channels_reflected": 28.4, "program's_estimate_of_the_k_sum's_error_in_the_conductance_percent": 0.9}}, "its_range_across_methods_as_percent_of_their_mean": 1.0, "resistivity_that_one_such_fault_across_a_line_every_10_nm_would_add_uOhm_cm": {"r²SCAN": 2.33, "PBEsol": 2.34, "LAK": 2.35}, "copper_by_the_same_methods": {"of": "the mean of six asymmetric high-angle grain boundaries", "specific_resistance_fOhm_m2": {"r²SCAN": 0.185, "PBEsol": 0.184, "LAK": 0.19}, "this_one's_over_that": {"r²SCAN": 1.3, "PBEsol": 1.3, "LAK": 1.2}}, "the_fault": {"about": "In r²SCAN, against the perfect crystal with as many atoms. An atom is disturbed if its dozen or so nearest neighbours lie, as a root mean square, over 0.26 Å from their places on either side.", "repeat's_area_A2": 6.3, "excess_volume_A3_per_A2": 0.08, "disturbed_atoms_per_nm2": 31.6, "thickness_of_their_layer_A": 2.2, "change_in_pairs_within_3.24_A_per_nm2": {"Ru–Ru": 0.0}, "shortest_distances_A": {"Ru–Ru": {"here": 2.63, "in_the_bulk": 2.64}}, "roomiest_hole's_distance_to_its_atoms_A": {"here": 1.92, "in_the_bulk": 1.89}}, "structure": {"repeat_in_the_plane_A": [[2.7041, 0.0, 0.0], [1.3521, 2.3418, 0.0]], "lower_crystal": {"fills_the_heights_below_A": 0.0, "vectors_A": [[-1.352, 2.3418, 0.0], [-1.3521, -2.3418, 0.0], [0.0, 0.0, 4.2623]], "atoms_A": [["Ru", 1.352, 1.561, -1.066], ["Ru", 1.352, 3.122, 1.066]]}, "atoms_between_A": [["Ru", 2.704, 0.781, 1.063], ["Ru", 1.352, 1.562, 3.196], ["Ru", 2.704, 0.781, 5.337], ["Ru", 1.352, 1.561, 7.45], ["Ru", 2.704, 0.781, 9.581], ["Ru", 1.353, -0.001, 11.811], ["Ru", 1.353, 1.561, 13.942], ["Ru", 1.353, 0.0, 16.055], ["Ru", 1.353, 1.561, 18.196], ["Ru", 1.353, 0.0, 20.329]], "upper_crystal": {"fills_the_heights_above_A": 21.392, "vectors_A": [[-1.352, 2.3418, 0.0], [-1.3521, -2.3418, 0.0], [0.0, 0.0, 4.2623]], "atoms_A": [["Ru", 1.353, 0.0, 20.327], ["Ru", 1.353, 1.561, 22.458]]}}, "run_times": ["r²SCAN relaxation of the bulk, in our DFT code (2 atoms): 11 s on 16 vCPUs (AMD EPYC).", "r²SCAN relaxation of the faulted cell, in our DFT code (20 atoms): 9 s on one H200.", "r²SCAN single points of the grains' perfect crystals, in our DFT code, 2 runs (2 atoms): 8 to 14 s each on one H200.", "r²SCAN single point of the bicrystal, in our DFT code (20 atoms): 24 s on one H200.", "PBEsol relaxation of the bulk, in our DFT code (2 atoms): 8 s on 16 vCPUs (AMD EPYC).", "PBEsol single point of the bicrystal, in our DFT code (20 atoms): 22 s on one H200.", "PBEsol single points of the grains' perfect crystals, in our DFT code (2 atoms): 15 s on one H200.", "RPBE relaxation of the bulk, in our DFT code (2 atoms): 9 s on 16 vCPUs (AMD EPYC).", "RPBE single point of the bicrystal, in our DFT code (20 atoms): 23 s on one H200.", "RPBE single points of the grains' perfect crystals, in our DFT code (2 atoms): 12 s on one H200.", "r²SCAN transmission in our DFT code (25 atoms): 49 s on one H200.", "PBEsol transmission in our DFT code (25 atoms): 44 s on one H200.", "LAK transmission in our DFT code (25 atoms): 61 s on one H200."]}